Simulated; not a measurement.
{"formula": "SrAl4O7", "space_group": "C2/c", "property": "lattice thermal conductivity", "of": {"temperature_K": 600}, "method": {"name": "the phonons' Boltzmann equation with three-phonon, four-phonon and isotope scattering, and wave-like tunnelling between branches, on forces from r²SCAN", "program": "The DFT code, phono3py 4.13 and FourPhonon 1.3, with our own scripts for the force constants", "known_error": "In our test of r²SCAN near 300 K on 44 crystals that are bonded in three dimensions, it lay typically 13% above single crystals' measured values and 50% above polycrystals', and one in ten was off by a factor of 2."}, "notes": ["The conductivity is a mean over directions, for the perfect lattice as it is at 0 K, whether or not that survives to this temperature.", "The force constants were fitted to the forces in 70 randomly displaced supercells, with Born charges found by perturbation theory with r²SCAN.", "The strongest bonds set the cubic forces' share, which says little of a loosely held atom.", "The carriers' medians are weighted by the heat that each mode carries, and that of the free path needn't be the product of the other two. These medians follow whichever modes still carry the heat, so more scattering can raise them.", "Branches are counted from the lowest at each wavevector.", "The phonons' mesh has 270 wavevectors, and a listed mode's share of the heat is that of all its equivalent wavevectors together. The modes nearest Γ also stand for the longer waves that the mesh misses, so their shares, and those of the lowest frequencies, depend on the mesh.", "Tunnelling between branches is in the conductivity, and is left out of the shares of the heat and of the medians. Tunnelling isn't calculated again for any figure in grains, with one isotope or without four-phonon scattering.", "The grains' walls are taken to scatter every phonon.", "Wavevectors q are in the reciprocal axes of the conventional cell.", "The remaining notes are on the crystal's structure and ground state.", "The gap in r²SCAN is typically 20 to 30% too narrow, by our tests."], "values": {"conductivity_W_per_m_K": 4.5, "conductivity_by_axis_W_per_m_K": {"a": 3.9, "b": 3.8, "c": 5.8}, "isotopically_pure_conductivity_W_per_m_K": 4.5, "conductivity_in_100_nm_grains_W_per_m_K": 3.6, "lattice_thermal_diffusivity_mm2_per_s": 1.6, "isochoric_heat_capacity_MJ_per_m3_K": 2.8, "heat_carriers": {"median_free_path_nm": 19, "median_speed_km_per_s": 3.4, "median_lifetime_ps": 4.9, "percent_of_heat_capacity_that_carries_half_the_heat": 0.74}, "frequency_below_which_heat_is_carried_cm-1": {"50%": 74, "90%": 387}, "percent_of_heat_by_frequency_cm-1": {"0 to 100": 62, "100 to 200": 13, "200 to 300": 10, "300 to 400": 6, "400 to 500": 2, "500 to 600": 2, "over 600": 5}, "percent_of_heat_by_branch": {"1": 23, "2": 25, "3": 14, "4": 2, "5": 1, "6": 1, "7 to 72": 34}, "modes_that_carry_the_most_heat": [{"branch": 2, "at": "q = (0, 1/5, 0)", "equivalent_wavevectors": 2, "frequency_cm-1": 32, "speed_km_per_s": 4.2, "lifetime_ps": 44, "percent_of_heat": 3.7}, {"branch": 2, "at": "q = (0, 0, 1/9)", "equivalent_wavevectors": 2, "frequency_cm-1": 30, "speed_km_per_s": 4.3, "lifetime_ps": 44, "percent_of_heat": 3.4}, {"branch": 1, "at": "q = (1/3, 0, 0)", "equivalent_wavevectors": 2, "frequency_cm-1": 31, "speed_km_per_s": 3.5, "lifetime_ps": 38, "percent_of_heat": 2.6}, {"branch": 3, "at": "q = (0, 1/5, 0)", "equivalent_wavevectors": 2, "frequency_cm-1": 58, "speed_km_per_s": 7.6, "lifetime_ps": 8.7, "percent_of_heat": 2.4}, {"branch": 2, "at": "q = (1/3, 1/5, 0)", "equivalent_wavevectors": 4, "frequency_cm-1": 48, "speed_km_per_s": 4.0, "lifetime_ps": 17, "percent_of_heat": 2.3}, {"branch": 1, "at": "q = (0, 1/5, 0)", "equivalent_wavevectors": 2, "frequency_cm-1": 21, "speed_km_per_s": 2.6, "lifetime_ps": 69, "percent_of_heat": 2.2}, {"branch": 1, "at": "q = (1/3, 0, −1/9)", "equivalent_wavevectors": 2, "frequency_cm-1": 32, "speed_km_per_s": 3.4, "lifetime_ps": 37, "percent_of_heat": 2.2}, {"branch": 3, "at": "q = (1/3, 0, 0)", "equivalent_wavevectors": 2, "frequency_cm-1": 66, "speed_km_per_s": 7.0, "lifetime_ps": 8.0, "percent_of_heat": 2.2}], "heat_capacity_weighted_anharmonic_linewidth_percent_of_frequency": 2.4, "cubic_forces_at_classical_thermal_displacements_percent_of_harmonic": 20, "four_phonon_percent_of_heat_carrying_phonons_scattering": 11, "tunnelling_percent_of_conductivity": 19}, "structure": {"cell": {"a": 13.058, "b": 9.03, "c": 5.549, "beta": 106.17}, "sites": [["Sr", "4e", 0, 0.1894, 0.25], ["Al", "8f", 0.1214, 0.4402, 0.7654], ["Al", "8f", 0.1686, 0.0867, 0.7941], ["O", "4e", 0, 0.4749, 0.25], ["O", "8f", 0.119, 0.0377, 0.045], ["O", "8f", 0.1249, 0.259, 0.6704], ["O", "8f", 0.1903, 0.445, 0.097]], "relaxed_in": "r²SCAN", "starting_structure": "a measured one from the Crystallography Open Database"}, "ground_state": {"method": "r²SCAN", "program": "dft", "energy_above_hull_meV_per_atom": 12, "magnetic_order": "none"}, "notes_on_the_results": {"notes": ["The conductivity would be 11% higher without four-phonon scattering, and 1% lower in the relaxation-time approximation.", "Our own correction for the longest sound waves, which phono3py's mesh samples poorly, gives 13% of the conductivity.", "A separate calculation of its harmonic spectrum, by frozen waves, found no imaginary mode at its own wavevectors."]}, "run_times": {"this_property": ["Drawing of randomly displaced supercells: 1 s on 4 vCPUs (AMD EPYC).", "r²SCAN single point, 74 runs: from 8 s (72 atoms, 4 k-points) to 67 s (120 atoms, 6 k-points) on 16 vCPUs, summing to 24 min.", "r²SCAN DFPT permittivity and Born charges with their ground state (24 atoms, 32 k-points, 64-point k-mesh for the field's response in a reduced basis): 56 s on 16 vCPUs (AMD EPYC).", "phono3py and FourPhonon, phonon Boltzmann transport with three-phonon scattering and randomly sampled four-phonon processes, after a fit of force constants to given forces (24 atoms, 270 three-phonon q-points): 8.6 min on 16 vCPUs (AMD EPYC).", "Together these used 8.9 vCPU-hours."]}}